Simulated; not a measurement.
{"material": "A free film of polar orthorhombic (Pca2₁) HfO2 with (011) faces, 8 layers of cations thick, at its crystal's own lattice, with 1 × (F⁻ added on the polarisation's positive face and H⁺ added on its negative one) in the cell", "series": ["A free film of polar orthorhombic (Pca2₁) HfO2 with (011) faces, 8 layers of cations thick, at its crystal's own lattice. What changes is what cancels the polarisation's bound charge.", "A free film of a compound in the phase polar orthorhombic (Pca2₁) with (011) faces, 8 layers of cations thick, at its crystal's own lattice, with 1 × (F⁻ added on the polarisation's positive face and H⁺ added on its negative one) in the cell. What changes is the compound."], "method": "Plane-wave PAW DFT in VASP 6.6.1, with static nuclei and a 600 eV cutoff, on a neutral periodic film of Hf16O32HF with 14 Å of vacuum and a dipole correction. It was cut from the crystal's r²SCAN+rVV10 structure (indexed on a cell of 5.225, 5.015 and 5.038 Å at 90.0°, 90.0° and 90.0°), with a face of 5.225 × 7.108 Å at 90.0°. Energies are on a 2×1 k-mesh that is shifted off Γ. Levels are on a 2×2 one with Γ, which can miss a band's edge, and so are HSE06's energies, as differences from r²SCAN+rVV10's. One-shot HSE06 is HSE06's energy and levels on r²SCAN+rVV10's orbitals, without self-consistency. There is no vibrational energy, substrate or electrode. The learned potential PET-MAD, with an electrostatic term of ours, relaxed 738 arrangements of a face on 1 cut of the crystal, with the inside held, and then 24 whole films. With its steps, r²SCAN+rVV10 relaxed 2 structures, and this is the lowest that keeps the phase. The others ended +0.21 eV from it. No larger cell was searched, and no other phase unless the film fell into it. Every atom was free, with no symmetry. The other functionals' values are single points on that structure and on its crystal's. By our own marks, a film keeps its phase if at most a twentieth of its middle layers' bonds break, as few are new, and as vectors they lie within 0.35 Å of the crystal's on average. A bond that moves by over 1.2 Å counts as broken.", "known_errors": ["We have no measured energy for this sort of ending.", "The crystals' ionisation energies in HSE06, one-shot or self-consistent, against 9 from photoemission on oxides and GaN: 7% off on average (our mark is 10%), and 3 are too large in size; the changes between them are 71% off (mark 50%), and 24 of 27 go the right way. This missed our marks.", "A search with twice the effort, from another seed, found a lower form, by over 0.02 J/m², in 3 of 34 films with an ending or moved ions that keep their phase. The largest gain was 0.09 J/m², or 8% of their mean surface energy.", "The records give the forms so found, but a film with no such start may have missed as much.", "With hydrogen on the faces, the levels depend on which of several nearly tied arrangements is lowest. In 33 of our first 94 watered films with several forms, those within 0.1 eV of each other differed by over 0.5 eV in the vacuum's step, and by up to 1.9 eV, or 30% of an ionisation energy.", "In PBEsol, Quantum ESPRESSO's energies for each area differ from VASP's by 1.1% on average, in 82 of our bare films.", "On average over the 348 of our bare HfO2 films that had both, one-shot HSE06 differs from self-consistent HSE06 by 0.3% in the energy for each area, +0.05 eV (+0.6%) in the ionisation energy and +0.13 eV (+2.5%) in the gap.", "Another code, our DFT code, with its own PAW files, puts the polar, antipolar and tetragonal crystals' r²SCAN+rVV10 energies over the monoclinic's within 2.1 meV per cation of VASP's, and within 3.5%."], "doubts": ["Some of these results are doubtful; see the notes after them."], "thickness_at_the_crystal's_density_nm": 1.42, "r²SCAN+rVV10_phase": "Of the 81 bonds that its middle has as cut, it has broken 0, and it has made 1 new. As vectors they lie 0.10 Å from the crystal's. The coordination there is 6.8. So it keeps its phase.", "energies": {"about": "The film's energy over that of its crystal and the gases, for the area of its two faces, so it's their mean. The cell takes up 1 HF, as free molecules at 0 K.", "surface_energy_J_per_m2": {"r²SCAN+rVV10": 1.35, "r²SCAN": 1.113, "PBEsol": 1.027, "LDA": 1.195, "one-shot HSE06": 1.006, "HSE06": 1.001, "spread_as_percent_of_the_main_value": 26}, "the_compound's_usual_phase": "monoclinic (P2₁/c)", "the_film's_energy_over_that_phase's_crystal_and_the_gases_meV_per_cation": {"r²SCAN+rVV10": 435.9, "r²SCAN": 384.0, "PBEsol": 357.4, "LDA": 394.8, "one-shot HSE06": 363.4, "HSE06": 362.5}, "its_own_crystal's_part_of_that_meV_per_cation": {"r²SCAN+rVV10": 44.8, "r²SCAN": 61.7, "PBEsol": 60.0, "LDA": 48.6, "one-shot HSE06": 71.9, "HSE06": 72.4}, "energy_of_the_change_from_the_bare_film_eV": {"for": "each pair of charges", "r²SCAN+rVV10": -3.737, "r²SCAN": -3.595, "PBEsol": -3.368, "LDA": -3.638, "one-shot HSE06": -3.359, "HSE06": -3.349, "methods_agree_on_the_sign": "yes"}}, "r²SCAN+rVV10_stress": {"about": "The film's stress beyond its crystal's, as the mean of its two faces. It's positive where a face would shrink, and x is along the cell's first axis.", "surface_stress_N_per_m": {"xx": -0.25, "yy": 4.04, "xy": 0.1}}, "r²SCAN+rVV10_polarisation": {"the_crystal's_bound_charge_by_formal_charges": "0.91 e on each face of the cell (39 μC/cm²), positive on the bottom", "opposite_charge_of_the_moved_ions_e": 1, "cations'_mean_shift_against_the_anions_along_x_y_and_the_normal_A": {"in_the_crystal": [0.0, 0.204, -0.203], "in_the_film's_middle": [0.005, 0.216, -0.213]}, "about_that_shift": "The film's is the crystal's, plus the mean change in each middle cation's offset from the centre of the 8 anions that are its nearest in the unstrained crystal.", "that_shift_in_the_middle_along_the_crystal's_as_percent_of_it": 105}, "levels_eV": {"the_top's_vacuum_over_the_bottom's": {"r²SCAN+rVV10": -2.55, "r²SCAN": -2.56, "PBEsol": -2.39, "LDA": -2.38, "HSE06": -2.74}, "about_the_edges": "Against the vacuum beside each face. The film's own edges are its last filled and first empty levels, wherever in the film they lie. The crystal's edges are those of the bulk, placed by the mean potential at the middle layers' cations, so they leave out surface states and confinement.", "the_film's_own_edges": {"r²SCAN+rVV10": {"top": {"ionisation_energy": 5.66, "electron_affinity": 1.57}, "bottom": {"ionisation_energy": 8.22, "electron_affinity": 4.12}, "gap": 4.09}, "one-shot HSE06": {"top": {"ionisation_energy": 6.41, "electron_affinity": 1.23}, "bottom": {"ionisation_energy": 8.97, "electron_affinity": 3.79}, "gap": 5.18}, "HSE06": {"top": {"ionisation_energy": 6.25, "electron_affinity": 1.31}, "bottom": {"ionisation_energy": 8.99, "electron_affinity": 4.05}, "gap": 4.94}}, "the_crystal's_edges": {"r²SCAN+rVV10": {"top": {"ionisation_energy": 6.18, "electron_affinity": 1.17}, "bottom": {"ionisation_energy": 8.73, "electron_affinity": 3.72}, "gap": 5.01}, "one-shot HSE06": {"top": {"ionisation_energy": 6.93, "electron_affinity": 0.66}, "bottom": {"ionisation_energy": 9.49, "electron_affinity": 3.21}, "gap": 6.27}, "HSE06": {"top": {"ionisation_energy": 6.84, "electron_affinity": 0.66}, "bottom": {"ionisation_energy": 9.57, "electron_affinity": 3.4}, "gap": 6.18}}, "change_in_the_crystal's_ionisation_energy_from_the_bare_film_as_the_faces'_mean": {"r²SCAN+rVV10": 1.11, "one-shot HSE06": 1.1, "HSE06": 1.16, "methods_agree_on_the_sign": "yes"}}, "r²SCAN+rVV10_structure": {"about": "Coordinations are Hoppe's effective ones, with their weighted bond lengths. An anion's charge is Bader's, with its hydrogens'. A face's anions are those down to 1.2 Å under its outer layer of cations.", "space_group_within_0.05_A": "P1", "its_cut_leaves_two_like_faces": false, "the_crystal": {"coordination": 6.8, "bond_A": 2.131, "bader_charge_e": 2.66, "anions": ["4 O on 3 cations at 2.10 Å, -1.32 e", "4 O on 4 cations at 2.17 Å, -1.34 e"]}, "layers_of_cations_from_the_top": {"coordination": [5.3, 6.9, 6.7, 6.8, 6.7, 6.8, 6.5, 5.5], "bond_A": [2.08, 2.137, 2.129, 2.13, 2.131, 2.133, 2.126, 2.066], "bader_charge_e": [2.61, 2.67, 2.66, 2.66, 2.66, 2.66, 2.64, 2.63]}, "spacings_between_them_A": [1.603, 1.861, 1.737, 1.82, 1.721, 1.965, 1.39], "their_changes_from_the_crystal's_percent": [-9.8, 4.7, -2.2, 2.4, -3.1, 10.6, -21.8], "each_face's_anions_and_any_foreign_ones_inside": {"top": ["1 O on 2 cations at 2.05 Å, -1.31 e", "3 O on 3 cations at 2.11 Å, -1.31 e", "1 OH on 2 cations at 2.19 Å, -0.71 e"], "bottom": ["1 F on 1 cation at 1.90 Å, -0.69 e", "1 O on 2 cations at 1.97 Å, -1.25 e", "3 O on 3 cations at 2.09 Å, -1.29 e"]}, "cell_A": [[5.225, 0.0, 0.0], [0.0, 7.108, 0.0], [0.0, 0.0, 29.0]], "fractional_positions": {"H": "0.0110 0.9057 0.7588", "O": "0.4014 0.9731 0.7564; 0.2709 0.4988 0.7398; 0.8783 0.8774 0.7365; 0.7371 0.4546 0.7302; 0.1280 0.2103 0.6935; 0.2324 0.7524 0.6772; 0.6327 0.1394 0.6751; 0.7288 0.7165 0.6671; 0.3609 0.4633 0.6343; 0.8635 0.3960 0.6174; 0.2624 0.0042 0.6158; 0.7610 0.9624 0.6046; 0.1267 0.7158 0.5723; 0.2333 0.2564 0.5544; 0.6283 0.6416 0.5540; 0.7353 0.2167 0.5446; 0.3728 0.9639 0.5126; 0.2670 0.5097 0.4931; 0.8728 0.8922 0.4920; 0.7604 0.4677 0.4837; 0.1277 0.2165 0.4518; 0.6188 0.1325 0.4318; 0.2418 0.7621 0.4304; 0.7400 0.7167 0.4202; 0.8531 0.3749 0.3798; 0.3161 0.4715 0.3783; 0.2516 0.0197 0.3684; 0.7526 0.9713 0.3566; 0.6760 0.6169 0.3176; 0.1673 0.7375 0.3171; 0.2562 0.2532 0.3029; 0.7698 0.2414 0.2999", "Hf": "0.4547 0.2341 0.7300; 0.5168 0.7188 0.7278; 0.0171 0.4913 0.6801; 0.9657 0.9715 0.6671; 0.4614 0.7384 0.6115; 0.5290 0.2299 0.6075; 0.0309 0.9948 0.5505; 0.9641 0.4763 0.5486; 0.4677 0.2405 0.4894; 0.5348 0.7320 0.4841; 0.0340 0.5038 0.4328; 0.9620 0.9863 0.4220; 0.4684 0.7497 0.3634; 0.5277 0.2322 0.3560; 0.0029 0.4732 0.3196; 0.0244 0.0202 0.3038", "F": "0.9956 0.9424 0.2412"}}, "notes_on_the_results": {"doubts": ["The bare film that its change counts from is only metastable, 0.36 J/m² over one that has left the phase, in r²SCAN+rVV10."]}, "run_times": ["a crystal's r²SCAN+rVV10 relaxation in VASP, with steps from PET-MAD (12 atoms): 430 s on 8 vCPUs (AMD EPYC).", "a search of the faces with the learned potential PET-MAD, 5 runs (48 to 50 atoms): 232 to 637 s each on 16 vCPUs (AMD EPYC, Intel Xeon).", "a film's r²SCAN+rVV10 relaxation in VASP, with steps from PET-MAD, 9 runs (48 to 50 atoms): 457 to 2,194 s each on 16 vCPUs (AMD EPYC, Intel Xeon).", "relaxations with the learned potential PET-MAD, 2 runs (48 to 50 atoms): 39 to 75 s each on 8 vCPUs (AMD EPYC).", "a film's single points in VASP, in r²SCAN+rVV10, r²SCAN, PBEsol and the LDA, with Bader's charges by critic2, 2 runs (48 to 50 atoms): 600 to 727 s each on 16 vCPUs (Intel Xeon).", "a film's one-shot HSE06 single point in VASP, after one in r²SCAN+rVV10, 2 runs (48 to 50 atoms): 608 to 865 s each on 16 vCPUs (Intel Xeon).", "a film's HSE06 single point in VASP, after one in r²SCAN+rVV10, 2 runs (48 to 50 atoms): 4,595 to 5,403 s each on 32 vCPUs (AMD EPYC).", "a crystal's single points in VASP, in r²SCAN+rVV10, r²SCAN, PBEsol and the LDA, with Bader's charges by critic2, 2 runs (12 atoms): 138 to 257 s each on 8 vCPUs (AMD EPYC, Intel Xeon).", "a crystal's one-shot HSE06 single point in VASP, after one in r²SCAN+rVV10, 3 runs (12 atoms): 124 to 135 s each on 8 vCPUs (AMD EPYC, Intel Xeon).", "a crystal's HSE06 single point in VASP, after one in r²SCAN+rVV10, 3 runs (12 atoms): 583 to 711 s each on 32 vCPUs (AMD EPYC).", "a crystal's r²SCAN+rVV10 relaxation in VASP, with steps from PET-MAD (12 atoms): 473 s on 16 vCPUs (AMD EPYC).", "a crystal's single points in VASP, in r²SCAN+rVV10, r²SCAN, PBEsol and the LDA, with Bader's charges by critic2 (12 atoms): 176 s on 16 vCPUs (AMD EPYC).", "a molecule's r²SCAN+rVV10 relaxation in VASP, and its single points in the other functionals (2 atoms): 496 s on 16 vCPUs (AMD EPYC)."]}